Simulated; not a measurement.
{"formula": "SrAu4In6", "space_group": "I-42m", "property": "electric field gradients and quadrupole couplings", "method": {"name": "r²SCAN", "program": "dft", "known_error": "These runs use's own PAW data, which differ from the ground state's."}, "notes": ["The gradients are for atoms at rest. Vzz is the tensor's principal value of largest size. A coupling is the size of eQVzz/h, for the isotope's tabulated quadrupole moment Q (Stone, IAEA, INDC(NDS)-0833, 2021). A site's number counts its element's sites in the structure's order.", "Spin–orbit coupling is left out, which can move the gradients at and beside Au and In. In our tests it moved some heavy elements' by next to nothing, and Bi's in Bi₂Se₃ by over half.", "At Sr, In1 and In2, a coarser mesh of k-points may change the gradient by up to a quarter, or by 0.04 × 10²¹ V/m² where it is small."], "values": {"sites": {"Sr": {"Vzz_1e21_V_per_m2": 6.93, "asymmetry": 0.0, "isotope": "87Sr", "quadrupole_coupling_size_MHz": 51.1, "highest_NQR_line_MHz": 8.51}, "Au": {"Vzz_1e21_V_per_m2": 10.6, "asymmetry": 0.75, "Vzz_axis": "at right angles to c", "isotope": "197Au", "quadrupole_coupling_size_MHz": 140, "highest_NQR_line_MHz": 76.3}, "In1": {"Vzz_1e21_V_per_m2": 16.8, "asymmetry": 0.19, "isotope": "115In", "quadrupole_coupling_size_MHz": 313, "highest_NQR_line_MHz": 52.0}, "In2": {"Vzz_1e21_V_per_m2": -12.8, "asymmetry": 0.26, "isotope": "115In", "quadrupole_coupling_size_MHz": 239, "highest_NQR_line_MHz": 39.7}}}, "structure": {"cell": {"a": 7.386, "c": 10.211}, "sites": [["Sr", "2a", 0, 0, 0], ["Au", "8i", 0.2109, 0.2109, 0.4057], ["In", "4c", 0, 0.5, 0], ["In", "8i", 0.1593, 0.1593, 0.6788]], "relaxed_in": "r²SCAN", "starting_structure": "a calculated one from the Alexandria database"}, "ground_state": {"method": "r²SCAN", "program": "dft", "energy_above_hull_meV_per_atom": 115, "magnetic_order": "none"}, "notes_on_the_results": {"notes": ["By Löwdin's projections in the DFT code, Au's d orbitals hold 9.63 electrons, and dxy + dx²−y² − (dxz + dyz)/2 − dz² is −0.04, with z along the axis of Vzz. These counts move charge from anions to cations, so they compare only between sites with like neighbours, and to about 0.03 electron. A positive imbalance makes Vzz more positive, but uneven p orbitals, which aren't counted, often outweigh it.", "The gradient at Au is less sure than the known error says. Those of linear gold(I) were 11 to 38% too small, and those of square-planar gold(III) up to 1.9 mm/s off, most of all where the measured one is near zero."]}, "run_times": {"this_property": ["r²SCAN single point with electric field gradients (11 atoms, 9×9×9 k-mesh): 2.0 min on 4 vCPUs (Intel Xeon).", "r²SCAN single point with electric field gradients on a coarser k-mesh as a check (11 atoms, 7×7×7 k-mesh): 29 s on 4 vCPUs (Intel Xeon).", "r²SCAN single point (11 atoms, 7×7×7 k-mesh): 83 s on 4 vCPUs (Intel Xeon).", "Together these used 15 vCPU-minutes."]}}